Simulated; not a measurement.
{"formula": "Na2MnGe2Se6", "space_group": "I4/mcm", "property": "the band gap in LAK, TASK, mTASK or HLE17, semilocal stand-ins for a hybrid", "method": {"name": "a meta-GGA made for gaps, starting from the crystal as relaxed in r²SCAN+rVV10", "program": "VASP 6.6.1", "settings": {"functional": "LAK"}, "run_in": "LAK", "in_general": "Each meta-GGA is self-consistent on the ground state's structure and magnetic order, without spin–orbit coupling. Against measured gaps, our mean signed errors for s–p semiconductors and for insulators over 4.5 eV were: TASK +0.1 and −0.5 eV, mTASK +0.4 and +0.5, LAK −0.2 and −2.4, HLE17 −0.3 and −1.7, and r²SCAN −0.6 and −2.5. All were low for oxides with empty d shells, and TASK averaged −0.7 in oxides and fluorides. VASP gives the levels, and our own scripts find the band edges. Any check in GPAW calls Libxc through a wrapper of our own for LAK and HLE17, and makes some of its PAW files afresh."}, "values": {"band_gap_in_LAK_in_eV": 1.84, "excess_of_the_least_direct_gap_over_the_band_gap_in_LAK_in_eV": 0.03}, "structure": {"cell": {"a": 7.745, "c": 18.98}, "sites": [["Na", "8f", 0, 0, 0.1116], ["Mn", "4b", 0, 0.5, 0.25], ["Ge", "8g", 0, 0.5, 0.0848], ["Se", "8h", 0.1639, 0.6639, 0], ["Se", "16l", 0.1712, 0.6712, 0.3411]], "relaxed_in": "r²SCAN+rVV10", "starting_structure": "a measured one from the Crystallography Open Database"}, "notes_on_the_results": {"notes": ["Band gap in LAK, by VASP, on the structure and in the magnetic order that r²SCAN+rVV10 gave: 1.84 eV, indirect. The least direct gap is 1.87 eV. That is in the zone of the magnetic cell, which is twice as large as the crystal's primitive cell and folds its bands.", "Band gap in r²SCAN+rVV10 itself, by our DFT code in the ground state: 1.57 eV, indirect.", "Moments within atomic spheres in LAK: Mn 4.32 μB (r²SCAN+rVV10 has 4.29)."]}, "run_times": {"this_calculation": ["VASP, LAK ground state and band-edge search, including its r²SCAN start (44 atoms, 18 k-points, spin-polarised): 1.9 h on 60 vCPUs (AMD EPYC)."]}}